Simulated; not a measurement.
{"formula": "Nb4Fe4Si7", "space_group": "I4/mmm", "property": "band gap", "method": {"name": "HSE06, without phonons or spin–orbit coupling", "program": "dft", "known_error": "In our tests HSE06 closed several narrow gaps, of up to 0.3 eV, and an optical one of 0.75 eV. A zero can also be false where the real crystal has a lower symmetry."}, "notes": ["The remaining notes are on the crystal's structure and ground state.", "r²SCAN can give a metal moments that are too large, or that the real one lacks, and can choose the wrong order."], "values": {"band_gap_eV": 0.0}, "structure": {"cell": {"a": 12.736, "c": 4.887}, "sites": [["Nb", "8h", 0.366, 0.366, 0], ["Nb", "8i", 0.19, 0, 0], ["Fe", "16k", 0.1491, 0.6491, 0.25], ["Si", "4e", 0, 0, 0.2501], ["Si", "8h", 0.2076, 0.2076, 0], ["Si", "8i", 0.4067, 0, 0], ["Si", "8j", 0.2062, 0.5, 0]], "relaxed_in": "r²SCAN", "starting_structure": "a calculated one from the Materials Project"}, "ground_state": {"method": "r²SCAN", "program": "dft", "energy_above_hull_meV_per_atom": 0, "band_gap_eV": 0.0, "magnetic_order": "antiferromagnetic"}, "run_times": {"this_property": ["HSE06 single point with band energies (30 atoms, 81 k-points, bands at 7 k-points, spin-polarised): 21 min on 32 vCPUs (AMD EPYC).", "HSE06 single point (30 atoms, 81 k-points, spin-polarised): 86 min on 16 vCPUs (AMD EPYC).", "Together these used 34 vCPU-hours."]}}